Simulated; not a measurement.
{"formula": "Rb7Mn12Sb12", "space_group": "C2/m", "property": "electric field gradients and quadrupole couplings", "method": {"name": "r²SCAN+rVV10", "program": "dft", "known_error": "In our tests on 74 crystals, none a known magnet or with a U, 83 quadrupole couplings lay typically 10% from the measured ones, but small ones can be far off, and in four salts with nearly degenerate d orbitals Fe's Mössbauer splittings were mostly 1.6 to 3 times too large."}, "notes": ["Spin–orbit coupling is left out, which can move the gradients at and beside Sb. In our tests it moved some heavy elements' by next to nothing, and Bi's in Bi₂Se₃ by over half.", "The gradients are those of the magnetic state, whose order, uneven filling of the orbitals or slight distortion can give a site a gradient or an asymmetry that the structure's symmetry forbids. An NQR line leaves out the hyperfine field of that order, which would split it.", "The remaining notes are on the crystal's structure and ground state.", "r²SCAN+rVV10 can give a metal moments that are too large, or that the real one lacks, and can choose the wrong order.", "r²SCAN's large moments on Mn made several metals' volumes over 5% too large in our tests."], "caution": "Some of these results are doubtful; see the notes after them.", "structure": {"cell": {"a": 26.367, "b": 4.402, "c": 16.567, "beta": 102.9}, "sites": [["Rb", "2a", 0, 0, 0], ["Rb", "4i", 0.0782, 0, 0.5592], ["Rb", "4i", 0.12, 0, 0.87], ["Rb", "4i", 0.2388, 0, 0.71], ["Mn", "4i", 0.0465, 0, 0.2891], ["Mn", "4i", 0.1655, 0, 0.1245], ["Mn", "4i", 0.2101, 0, 0.4577], ["Mn", "4i", 0.2787, 0, 0.9598], ["Mn", "4i", 0.3733, 0, 0.6171], ["Mn", "4i", 0.399, 0, 0.8018], ["Sb", "4i", 0.1518, 0, 0.2915], ["Sb", "4i", 0.2692, 0, 0.1224], ["Sb", "4i", 0.3153, 0, 0.4615], ["Sb", "4i", 0.3835, 0, 0.955], ["Sb", "4i", 0.4783, 0, 0.6217], ["Sb", "4i", 0.4973, 0, 0.1997]], "relaxed_in": "r²SCAN+rVV10", "starting_structure": "a measured one from the Crystallography Open Database"}, "values": {"sites": null}, "ground_state": {"method": "r²SCAN+rVV10", "program": "dft", "energy_above_hull_meV_per_atom": 2, "magnetic_order": "antiferromagnetic"}, "notes_on_the_results": {"notes": ["The gradients are for atoms at rest. Vzz is the tensor's principal value of largest size, in 10²¹ V/m², and η its asymmetry. C_Q is the size of eQVzz/h, for ¹²¹Sb, which has spin 5/2 and Q = −543 mb (Stone, IAEA, INDC(NDS)-0833, 2021). A site's number counts its element's sites in the structure's order. None is given as a value, since a gradient at Sb didn't settle.", "At Sb1, Vzz = +4.26 along b and η = 0.06, so ¹²¹Sb has C_Q = 56.0 MHz and its highest NQR line at 16.8 MHz.", "At Sb2, Vzz = +3.27 along b and η = 0.96, so ¹²¹Sb has C_Q = 42.9 MHz and its highest NQR line at 11.4 MHz. A coarser mesh of k-points changes it by 23%.", "At Sb3, Vzz = +1.75 at 36° to its shortest bond (to Mn) and η = 0.27, so ¹²¹Sb has C_Q = 23.0 MHz and its highest NQR line at 6.81 MHz. A coarser mesh of k-points changes it by 6%.", "The gradient at Sb4 didn't settle, since its Vzz of about −1.46 changes by 0.65 on a coarser mesh of k-points.", "At Sb5, Vzz = +31.5 towards a neighbouring Sb and η = 0.55, so ¹²¹Sb has C_Q = 413 MHz and its highest NQR line at 118 MHz.", "At Sb6, Vzz = +36.2 towards a neighbouring Sb and η = 0.56, so ¹²¹Sb has C_Q = 475 MHz and its highest NQR line at 135 MHz.", "By Löwdin's projections, Sb1's p orbital along the axis of Vzz holds 1.46 electrons, and the two across it 1.50 each on average; Sb5's p orbital along the axis of Vzz holds 1.05 electrons, and the two across it 1.50 each on average; Sb6's p orbital along the axis of Vzz holds 1.00 electrons, and the two across it 1.49 each on average. These counts move charge from anions to cations, so they compare only between sites with like neighbours, and to about 0.03 electron. In our tests such counts followed large changes of a gradient, but not always those of about 10%.", "Vzz at other sites: Rb1 +3.77 (with η = 0.92, so of unsure sign), Rb2 +4.38, Rb3 +3.09, Rb4 +4.16, Mn1 −2.80, Mn2 +3.59, Mn3 +2.55, Mn4 +1.57, Mn5 −3.27, Mn6 −4.15.", "At another element's site that isn't called unsure, a coarser mesh of k-points may change the gradient by up to a quarter, or by 0.04 × 10²¹ V/m² where it is small."]}, "run_times": {"this_property": ["r²SCAN+rVV10 single point with electric field gradients, 2 runs (31 atoms, spin-polarised): 4.5 min (60 k-points) and 11 min (144 k-points) on 16 vCPUs (AMD EPYC).", "r²SCAN+rVV10 single point (31 atoms, 135 k-points, spin-polarised): 14 min on 16 vCPUs (AMD EPYC).", "Together these used 7.9 vCPU-hours."]}}